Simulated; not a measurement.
{"formula": "Ti2ON2", "space_group": "P1", "property": "electric field gradients and quadrupole couplings", "method": {"name": "r²SCAN", "program": "dft", "known_error": "In our tests on 74 crystals, 83 quadrupole couplings of various elements lay typically 10% from the measured ones, and within 25% four times in five, though small ones can be far off."}, "notes": ["The gradients are for atoms at rest. Vzz is the tensor's principal value of largest size. A coupling is the size of eQVzz/h, for the isotope's tabulated quadrupole moment Q (Stone, IAEA, INDC(NDS)-0833, 2021). A site's number counts its element's sites in the structure's order.", "The remaining notes are on the crystal's structure and ground state.", "The gap in r²SCAN is typically 20 to 30% too narrow, by our tests."], "caution": "Some of these results are doubtful; see the notes after them.", "structure": {"cell": {"a": 8.136, "b": 8.163, "c": 8.177, "alpha": 109.53, "beta": 109.42, "gamma": 109.27}, "sites": [["Ti", "1a", 0, 0, 0], ["Ti", "1a", 0.007, 0.4925, 0.5024], ["Ti", "1a", 0.0463, 0.6968, 0.242], ["Ti", "1a", 0.2189, 0.1702, 0.4542], ["Ti", "1a", 0.2597, 0.466, 0.221], ["Ti", "1a", 0.2698, 0.9573, 0.7089], ["Ti", "1a", 0.3009, 0.7449, 0.9567], ["Ti", "1a", 0.4666, 0.2081, 0.17], ["Ti", "1a", 0.4909, 0.9091, 0.4094], ["Ti", "1a", 0.5158, 0.423, 0.9139], ["Ti", "1a", 0.546, 0.708, 0.7505], ["Ti", "1a", 0.7171, 0.6672, 0.4666], ["Ti", "1a", 0.7436, 0.9575, 0.1993], ["Ti", "1a", 0.7565, 0.4658, 0.7055], ["Ti", "1a", 0.7944, 0.2534, 0.963], ["Ti", "1a", 0.9708, 0.2167, 0.6641], ["O", "1a", 0.0277, 0.2174, 0.9294], ["O", "1a", 0.2052, 0.9497, 0.9302], ["O", "1a", 0.21, 0.1893, 0.7183], ["O", "1a", 0.4886, 0.4653, 0.1659], ["O", "1a", 0.7127, 0.1809, 0.669], ["O", "1a", 0.7646, 0.9161, 0.4425], ["O", "1a", 0.9794, 0.735, 0.4732], ["O", "1a", 0.9811, 0.906, 0.1947], ["N", "1a", 0.0197, 0.4465, 0.2456], ["N", "1a", 0.0319, 0.4908, 0.7577], ["N", "1a", 0.2434, 0.6803, 0.1578], ["N", "1a", 0.2626, 0.2266, 0.2521], ["N", "1a", 0.2941, 0.7255, 0.6981], ["N", "1a", 0.3057, 0.9678, 0.4843], ["N", "1a", 0.481, 0.6894, 0.4786], ["N", "1a", 0.48, 0.415, 0.6592], ["N", "1a", 0.5209, 0.6822, 0.9855], ["N", "1a", 0.5281, 0.1813, 0.9391], ["N", "1a", 0.5294, 0.0067, 0.2157], ["N", "1a", 0.7147, 0.4118, 0.433], ["N", "1a", 0.7501, 0.9978, 0.9768], ["N", "1a", 0.7953, 0.5084, 0.9831], ["N", "1a", 0.8106, 0.7343, 0.7482], ["N", "1a", 0.9922, 0.2293, 0.4345]], "relaxed_in": "r²SCAN", "starting_structure": "a calculated one from the Materials Project"}, "values": {"sites": {"Ti1": {"Vzz_1e21_V_per_m2": -5.94, "asymmetry": 0.63, "isotope": "49Ti", "quadrupole_coupling_size_MHz": 35.5, "highest_NQR_line_MHz": 7.29}, "Ti2": {"Vzz_1e21_V_per_m2": -3.52, "asymmetry": 0.64, "isotope": "49Ti", "quadrupole_coupling_size_MHz": 21.0, "highest_NQR_line_MHz": 4.31}, "Ti3": {"Vzz_1e21_V_per_m2": -4.11, "asymmetry": 0.72, "isotope": "49Ti", "quadrupole_coupling_size_MHz": 24.6, "highest_NQR_line_MHz": 4.97}, "Ti4": {"Vzz_1e21_V_per_m2": -2.43, "asymmetry": 0.64, "isotope": "49Ti", "quadrupole_coupling_size_MHz": 14.5, "highest_NQR_line_MHz": 2.98}, "Ti5": {"Vzz_1e21_V_per_m2": 4.68, "asymmetry": 0.2, "isotope": "49Ti", "quadrupole_coupling_size_MHz": 28.0, "highest_NQR_line_MHz": 5.96}, "Ti6": {"Vzz_1e21_V_per_m2": 4.87, "asymmetry": 0.08, "isotope": "49Ti", "quadrupole_coupling_size_MHz": 29.1, "highest_NQR_line_MHz": 6.23}, "Ti7": {"Vzz_1e21_V_per_m2": 4.53, "asymmetry": 0.86, "isotope": "49Ti", "quadrupole_coupling_size_MHz": 27.0, "highest_NQR_line_MHz": 5.33}, "Ti8": {"Vzz_1e21_V_per_m2": -2.66, "asymmetry": 0.45, "isotope": "49Ti", "quadrupole_coupling_size_MHz": 15.9, "highest_NQR_line_MHz": 3.34}, "Ti9": {"Vzz_1e21_V_per_m2": -3.02, "asymmetry": 0.34, "isotope": "49Ti", "quadrupole_coupling_size_MHz": 18.0, "highest_NQR_line_MHz": 3.82}, "Ti10": {"Vzz_1e21_V_per_m2": -4.71, "asymmetry": 0.92, "isotope": "49Ti", "quadrupole_coupling_size_MHz": 28.1, "highest_NQR_line_MHz": 5.48}, "Ti11": {"Vzz_1e21_V_per_m2": -3.5, "asymmetry": 0.66, "isotope": "49Ti", "quadrupole_coupling_size_MHz": 20.9, "highest_NQR_line_MHz": 4.28}, "Ti12": {"Vzz_1e21_V_per_m2": -5.31, "asymmetry": 0.58, "isotope": "49Ti", "quadrupole_coupling_size_MHz": 31.7, "highest_NQR_line_MHz": 6.56}, "Ti13": {"Vzz_1e21_V_per_m2": 4.4, "asymmetry": 0.23, "isotope": "49Ti", "quadrupole_coupling_size_MHz": 26.3, "highest_NQR_line_MHz": 5.6}, "Ti14": {"Vzz_1e21_V_per_m2": 4.07, "asymmetry": 0.28, "isotope": "49Ti", "quadrupole_coupling_size_MHz": 24.3, "highest_NQR_line_MHz": 5.17}, "Ti15": {"Vzz_1e21_V_per_m2": 4.47, "asymmetry": 0.78, "isotope": "49Ti", "quadrupole_coupling_size_MHz": 26.7, "highest_NQR_line_MHz": 5.35}, "Ti16": {"Vzz_1e21_V_per_m2": 4.59, "asymmetry": 0.92, "isotope": "49Ti", "quadrupole_coupling_size_MHz": 27.4, "highest_NQR_line_MHz": 5.35}, "O1": {"Vzz_1e21_V_per_m2": 1.73, "asymmetry": 0.88, "isotope": "17O", "quadrupole_coupling_size_MHz": 1.07, "highest_NQR_line_MHz": 0.289}, "O2": {"Vzz_1e21_V_per_m2": 2.17, "asymmetry": 0.97, "isotope": "17O", "quadrupole_coupling_size_MHz": 1.34, "highest_NQR_line_MHz": 0.357}, "O3": {"Vzz_1e21_V_per_m2": -1.99, "asymmetry": 0.72, "isotope": "17O", "quadrupole_coupling_size_MHz": 1.23, "highest_NQR_line_MHz": 0.341}, "O4": {"Vzz_1e21_V_per_m2": 2.2, "asymmetry": 0.93, "isotope": "17O", "quadrupole_coupling_size_MHz": 1.36, "highest_NQR_line_MHz": 0.365}, "O5": {"Vzz_1e21_V_per_m2": 1.88, "asymmetry": 0.67, "isotope": "17O", "quadrupole_coupling_size_MHz": 1.17, "highest_NQR_line_MHz": 0.326}, "O6": {"Vzz_1e21_V_per_m2": -1.72, "asymmetry": 0.94, "isotope": "17O", "quadrupole_coupling_size_MHz": 1.07, "highest_NQR_line_MHz": 0.285}, "O7": {"Vzz_1e21_V_per_m2": 1.81, "asymmetry": 0.84, "isotope": "17O", "quadrupole_coupling_size_MHz": 1.12, "highest_NQR_line_MHz": 0.304}, "O8": {"Vzz_1e21_V_per_m2": -2.16, "asymmetry": 0.97, "isotope": "17O", "quadrupole_coupling_size_MHz": 1.34, "highest_NQR_line_MHz": 0.356}, "N1": {"Vzz_1e21_V_per_m2": 1.12, "asymmetry": 0.57, "Vzz_axis": "at 76° to its shortest bond (to Ti)", "isotope": "14N", "quadrupole_coupling_size_MHz": 0.555, "highest_NQR_line_MHz": 0.495}, "N2": {"Vzz_1e21_V_per_m2": 0.79, "asymmetry": 0.94, "Vzz_axis": "at 49° to its shortest bond (to Ti)", "isotope": "14N", "quadrupole_coupling_size_MHz": 0.391, "highest_NQR_line_MHz": 0.385}, "N3": {"Vzz_1e21_V_per_m2": 0.99, "asymmetry": 0.75, "Vzz_axis": "at 31° to its shortest bond (to Ti)", "isotope": "14N", "quadrupole_coupling_size_MHz": 0.487, "highest_NQR_line_MHz": 0.457}, "N4": {"Vzz_1e21_V_per_m2": 1.09, "asymmetry": 0.48, "Vzz_axis": "at 67° to its shortest bond (to Ti)", "isotope": "14N", "quadrupole_coupling_size_MHz": 0.541, "highest_NQR_line_MHz": 0.47}, "N5": {"Vzz_1e21_V_per_m2": 1.15, "asymmetry": 0.9, "Vzz_axis": "at 76° to its shortest bond (to Ti)", "isotope": "14N", "quadrupole_coupling_size_MHz": 0.569, "highest_NQR_line_MHz": 0.555}, "N6": {"Vzz_1e21_V_per_m2": -1.09, "asymmetry": 0.64, "Vzz_axis": "at 36° to its shortest bond (to Ti)", "isotope": "14N", "quadrupole_coupling_size_MHz": 0.537, "highest_NQR_line_MHz": 0.489}, "N7": {"Vzz_1e21_V_per_m2": 1.28, "asymmetry": 0.49, "Vzz_axis": "at 81° to its shortest bond (to Ti)", "isotope": "14N", "quadrupole_coupling_size_MHz": 0.634, "highest_NQR_line_MHz": 0.553}, "N8": {"Vzz_1e21_V_per_m2": 1.56, "asymmetry": 0.3, "Vzz_axis": "at 63° to its shortest bond (to Ti)", "isotope": "14N", "quadrupole_coupling_size_MHz": 0.773, "highest_NQR_line_MHz": 0.637}, "N9": {"Vzz_1e21_V_per_m2": 1.0, "asymmetry": 0.59, "Vzz_axis": "at 39° to its shortest bond (to Ti)", "isotope": "14N", "quadrupole_coupling_size_MHz": 0.495, "highest_NQR_line_MHz": 0.444}, "N10": {"Vzz_1e21_V_per_m2": -1.08, "asymmetry": 0.98, "isotope": "14N", "quadrupole_coupling_size_MHz": 0.533, "highest_NQR_line_MHz": 0.531}, "N11": {"Vzz_1e21_V_per_m2": -1.38, "asymmetry": 0.78, "Vzz_axis": "at 22° to its shortest bond (to Ti)", "isotope": "14N", "quadrupole_coupling_size_MHz": 0.683, "highest_NQR_line_MHz": 0.645}, "N12": {"Vzz_1e21_V_per_m2": 1.24, "asymmetry": 0.36, "Vzz_axis": "at 61° to its shortest bond (to Ti)", "isotope": "14N", "quadrupole_coupling_size_MHz": 0.613, "highest_NQR_line_MHz": 0.515}, "N13": {"Vzz_1e21_V_per_m2": 1.58, "asymmetry": 0.44, "Vzz_axis": "at 75° to its shortest bond (to Ti)", "isotope": "14N", "quadrupole_coupling_size_MHz": 0.782, "highest_NQR_line_MHz": 0.674}, "N14": {"Vzz_1e21_V_per_m2": 0.84, "asymmetry": 0.92, "Vzz_axis": "at 39° to its shortest bond (to Ti)", "isotope": "14N", "quadrupole_coupling_size_MHz": 0.415, "highest_NQR_line_MHz": 0.407}, "N15": {"Vzz_1e21_V_per_m2": 0.88, "asymmetry": 0.82, "Vzz_axis": "at 82° to its shortest bond (to Ti)", "isotope": "14N", "quadrupole_coupling_size_MHz": 0.436, "highest_NQR_line_MHz": 0.416}, "N16": {"Vzz_1e21_V_per_m2": 1.21, "asymmetry": 0.79, "Vzz_axis": "at 86° to its shortest bond (to Ti)", "isotope": "14N", "quadrupole_coupling_size_MHz": 0.596, "highest_NQR_line_MHz": 0.564}}}, "ground_state": {"method": "r²SCAN", "program": "dft", "energy_above_hull_meV_per_atom": 59, "magnetic_order": "none"}, "notes_on_the_results": {"notes": ["By Löwdin's projections, N11's p orbital along the axis of Vzz holds 1.43 electrons, and the two across it 1.39 each on average; N13's p orbital along the axis of Vzz holds 1.37 electrons, and the two across it 1.42 each on average; N8's p orbital along the axis of Vzz holds 1.38 electrons, and the two across it 1.41 each on average. These counts move charge from anions to cations, so they compare only between sites with like neighbours, and to about 0.03 electron. In our tests an imbalance of under 0.2 electron followed the gradient poorly.", "Where the asymmetry is near 1, Vzz's sign and axis say little."]}, "run_times": {"this_property": ["r²SCAN single point with electric field gradients (40 atoms, 96 k-points): 53 s on 16 vCPUs (AMD EPYC).", "r²SCAN single point (40 atoms, 96 k-points): 64 s on 16 vCPUs (AMD EPYC).", "Together these used 31 vCPU-minutes."]}}